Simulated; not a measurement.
{"formula": "Sc3P2S", "space_group": "Immm", "property": "Bader charges", "method": {"name": "r²SCAN, with Bader's analysis of the density", "program": "our DFT code", "known_error": "In our tests on over 100 crystals, our DFT code's and VASP's mean charges of an element differed by 0.01 e in the median, and by about 0.3 e at most, in perchlorates, where our DFT code's match a calculation with all the electrons."}, "notes": ["A Bader charge is not an oxidation state: in a salt it's usually smaller, and in an alloy it also counts how the atoms share the space.", "Our own script averages the atoms' charges, and gives any maximum of the density on a bond between two like atoms of a non-metal or metalloid to those atoms.", "Electrons between the atoms, as in an electride, count as an atom's unless the density has a maximum there."], "values": {"mean_charges_e": {"Sc": 1.7, "P": -1.81, "S": -1.48}, "mean_basin_volumes_Å3": {"Sc": 10.5, "P": 26.9, "S": 25.1}}, "structure": {"cell": {"a": 3.736, "b": 5.281, "c": 11.208}, "sites": [["Sc", "2a", 0, 0, 0], ["Sc", "4i", 0, 0, 0.3288], ["P", "4j", 0.5, 0, 0.1656], ["S", "2d", 0.5, 0, 0.5]], "relaxed_in": "r²SCAN", "starting_structure": "a calculated one from the Open Quantum Materials Database"}, "ground_state": {"method": "r²SCAN", "program": "our DFT code", "energy_above_hull_meV_per_atom": 0, "magnetic_order": "none"}, "run_times": {"this_property": ["Our DFT code, r²SCAN single point with Bader charges (6 atoms, 960 k-points): 17 s on 4 vCPUs (AMD EPYC)."]}}